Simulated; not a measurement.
{"material": "amorphous Si₀.₈Al₀.₂O₁.₉ on InGaAs₂", "family": "amorphous insulators on silicon, germanium and other cubic channels", "design": {"channel": "InGaAs2", "host": "Si", "guest": "Al", "share": 0.2, "nitrogen": 0}, "what": "one periodic stack of amorphous Si₀.₈Al₀.₂O₁.₉ and InGaAs₂(001), with two interfaces", "formula": "Al12Ga24In24As40O126Si48", "method": "A stack is periodic, with two abrupt interfaces on InGaAs₂(001), and has no native oxide, interlayer, hydrogen or fixed charge. Both of the channel's faces end in Ga and In. The insulator has just enough extra anions to take the electrons of the faces' cut bonds. The channel is an unstrained, ordered cell of eight atoms, and not a random alloy. The insulator was melted and quenched between the faces by the learned potential PET-MAD, with every mass set to 25 u, under restraints that keep the channel whole, its back bonds free of anions, the anions apart and the film unpolarised. Then r²SCAN relaxed it for up to about eight steps at one k-point, with the channel's inner planes held, and lined up the two sides by the potentials at their atoms. The insulator's edges are medians over 6 cells of the glass alone, which PET-MAD quenched and r²SCAN relaxed. They are from PBE0 with 1/ε∞ of exact exchange, in one snapshot of PET-MAD's zero-point and 300 K vibrations. The channel's edges are HSE06's at r²SCAN's lattice, with the valence edge raised as spin–orbit coupling raises r²SCAN's. The code is our DFT code, but for the channel's lattice and spin–orbit shift and the glass's ε∞, which are VASP's.", "check_against_measurements": {"summary": "This method failed its check, against internal photoemission from one group on 12 channels and photoemission from seven groups on silicon. Between channels, a change in the insulator's conduction edge over the channel's valence edge was 0.68 eV off (root mean square), where 0.5 was allowed and predicting no change gives 0.70. A change of insulator was 0.69 eV off for electrons, against 0.64, and 0.87 for holes, against 0.92. Without silica, both were about twice as far off as predicting no change. Against internal photoemission, the conduction edges of insulators other than silica lay 0.5 eV too low on silicon, on average, and 0.5 eV too high on germanium. Barriers for holes were 0.7 eV too high on average, and Al₂O₃'s and HfO₂'s on silicon 0.9 to 2.3 eV too high. Nine of the alloy channels weren't compared, SiGe among them. The channel's gap, which the barrier for electrons subtracts, is unchecked, as are the density, the permittivity and the bonds.", "properties": {}}, "caveats": ["The potential feels no long-range field, and it sets where the ions near the interface end up, and so the interface's dipole. Melting eight pairs again in r²SCAN moved their mean barriers by up to 0.7 eV, and the standard errors leave that out.", "A stack has a gap if r²SCAN gives it over 0.3 eV at its one k-point. The others are averaged in, and the mean is unsound if they are the majority.", "By our own rule, a cell is partly crystallised if its cations' strongest Bragg peak is over half a perfect crystal's. Glassy ones have 0.15 to 0.4 of it, and some lie between.", "The hybrid's gaps of these glasses can miss those of real films by about 2 eV either way. Silica's is 9.9 eV against a measured 8.9 (Afanas'ev and Stesmans, 2000)."], "this_stack": {"electron_barrier_ev": 4.575, "hole_barrier_ev": 3.882, "r2scan_gap_at_one_k_point_ev": 1.414}, "mean_of_all_stacks": {"electron_barrier_ev": 4.375, "hole_barrier_ev": 4.082, "percent_with_a_gap": 100.0}, "partly_crystallised": false, "strongest_bragg_peak_of_the_cations": 0.119, "mean_atom_of_the_channel_faces": {"bonds_to_insulator_anions": 2.062, "bonds_to_insulator_cations": 0.188, "bonds_along_the_face": 0.0, "share_with_under_four_bonds": 0.062}, "largest_force_left_ev_angstrom": 0.04, "quench_ps": 13.8, "structure_from_learned_potential": {"lattice_angstrom": [[11.782, 0.0, 0.0], [0.0, 11.782, 0.0], [0.0, 0.0, 34.613]], "sites_fractional": [["Ga", 0.009, 0.9972, 0.4244], ["In", 0.2107, 0.2324, 0.4241], ["Ga", 0.9654, 0.4939, 0.4109], ["In", 0.2793, 0.7633, 0.4292], ["Ga", 0.5017, 0.9845, 0.4081], ["In", 0.7943, 0.2735, 0.4343], ["Ga", 0.5153, 0.4741, 0.4239], ["In", 0.7584, 0.8526, 0.4317], ["As", 0.1142, 0.3799, 0.3795], ["As", 0.3815, 0.136, 0.3837], ["As", 0.1292, 0.8707, 0.3845], ["As", 0.3912, 0.6156, 0.3861], ["As", 0.642, 0.366, 0.3832], ["As", 0.893, 0.1312, 0.3851], ["As", 0.6249, 0.8666, 0.3708], ["As", 0.8717, 0.6571, 0.3862], ["Ga", 0.9982, 0.2487, 0.3389], ["In", 0.2514, 0.0017, 0.3403], ["Ga", 0.0036, 0.7512, 0.3416], ["In", 0.2559, 0.5063, 0.3398], ["Ga", 0.5084, 0.257, 0.3411], ["In", 0.7622, 0.0134, 0.3384], ["Ga", 0.4936, 0.7369, 0.3385], ["In", 0.7581, 0.5109, 0.3415], ["As", 0.1151, 0.125, 0.2978], ["As", 0.385, 0.375, 0.2978], ["As", 0.1151, 0.625, 0.2978], ["As", 0.385, 0.875, 0.2978], ["As", 0.6151, 0.125, 0.2978], ["As", 0.885, 0.375, 0.2978], ["As", 0.6151, 0.625, 0.2978], ["As", 0.885, 0.875, 0.2978], ["Ga", 0.0, 0.0, 0.2553], ["In", 0.25, 0.25, 0.2553], ["Ga", 0.0, 0.5, 0.2553], ["In", 0.25, 0.75, 0.2553], ["Ga", 0.5, 0.0, 0.2553], ["In", 0.75, 0.25, 0.2553], ["Ga", 0.5, 0.5, 0.2553], ["In", 0.75, 0.75, 0.2553], ["As", 0.1151, 0.375, 0.2127], ["As", 0.385, 0.125, 0.2127], ["As", 0.1151, 0.875, 0.2127], ["As", 0.385, 0.625, 0.2127], ["As", 0.6151, 0.375, 0.2127], ["As", 0.885, 0.125, 0.2127], ["As", 0.6151, 0.875, 0.2127], ["As", 0.885, 0.625, 0.2127], ["Ga", 0.0, 0.25, 0.1702], ["In", 0.25, 0.0, 0.1702], ["Ga", 0.0, 0.75, 0.1702], ["In", 0.25, 0.5, 0.1702], ["Ga", 0.5, 0.25, 0.1702], ["In", 0.75, 0.0, 0.1702], ["Ga", 0.5, 0.75, 0.1702], ["In", 0.75, 0.5, 0.1702], ["As", 0.1151, 0.125, 0.1276], ["As", 0.385, 0.375, 0.1276], ["As", 0.1151, 0.625, 0.1276], ["As", 0.385, 0.875, 0.1276], ["As", 0.6151, 0.125, 0.1276], ["As", 0.885, 0.375, 0.1276], ["As", 0.6151, 0.625, 0.1276], ["As", 0.885, 0.875, 0.1276], ["Ga", 0.0032, 0.9991, 0.0837], ["In", 0.2457, 0.2498, 0.0857], ["Ga", 0.9992, 0.4996, 0.0819], ["In", 0.231, 0.7661, 0.0853], ["Ga", 0.4968, 0.009, 0.0882], ["In", 0.748, 0.2523, 0.0836], ["Ga", 0.498, 0.5032, 0.0902], ["In", 0.7611, 0.7406, 0.0867], ["As", 0.1128, 0.3607, 0.0401], ["As", 0.3897, 0.1326, 0.0429], ["As", 0.1332, 0.9079, 0.0381], ["As", 0.367, 0.6146, 0.0527], ["As", 0.6208, 0.404, 0.0464], ["As", 0.8718, 0.1135, 0.0403], ["As", 0.6165, 0.8776, 0.0529], ["As", 0.8867, 0.6319, 0.0373], ["Ga", 0.9877, 0.2294, 0.997], ["In", 0.3615, 0.9895, 0.9866], ["Ga", 0.0046, 0.7854, 0.0023], ["In", 0.2711, 0.4741, 0.0045], ["Ga", 0.5002, 0.2842, 0.0094], ["In", 0.7544, 0.9588, 0.0006], ["Ga", 0.4922, 0.7422, 0.0222], ["In", 0.7106, 0.5447, 0.9957], ["O", 0.2652, 0.3784, 0.7116], ["Si", 0.4827, 0.8409, 0.874], ["Si", 0.1313, 0.3139, 0.9022], ["Si", 0.8624, 0.6455, 0.5137], ["Si", 0.5339, 0.8904, 0.4744], ["O", 0.7546, 0.6109, 0.4862], ["O", 0.6688, 0.4879, 0.7971], ["Si", 0.0335, 0.792, 0.6675], ["Si", 0.8056, 0.1444, 0.7597], ["O", 0.2582, 0.1598, 0.5997], ["O", 0.402, 0.934, 0.615], ["Si", 0.1197, 0.6192, 0.949], ["Si", 0.3326, 0.8227, 0.6013], ["Si", 0.0306, 0.2336, 0.7812], ["O", 0.5272, 0.7528, 0.9059], ["O", 0.068, 0.761, 0.6228], ["Si", 0.6625, 0.5236, 0.6711], ["O", 0.5587, 0.027, 0.6963], ["O", 0.1417, 0.9729, 0.8993], ["O", 0.0469, 0.9911, 0.7607], ["O", 0.3038, 0.7396, 0.6372], ["O", 0.9031, 0.9175, 0.4507], ["Al", 0.1071, 0.3485, 0.5986], ["O", 0.0209, 0.1769, 0.6649], ["O", 0.8358, 0.6366, 0.7965], ["Si", 0.4585, 0.6299, 0.5634], ["Si", 0.177, 0.7927, 0.8089], ["Si", 0.3461, 0.4069, 0.5528], ["Si", 0.385, 0.4635, 0.8534], ["O", 0.8162, 0.6864, 0.9258], ["O", 0.7384, 0.044, 0.782], ["O", 0.5095, 0.1623, 0.4925], ["O", 0.6562, 0.1243, 0.9107], ["Si", 0.5551, 0.1566, 0.9396], ["Si", 0.8556, 0.9471, 0.8517], ["O", 0.5433, 0.5781, 0.6871], ["O", 0.1831, 0.7375, 0.8523], ["Si", 0.7956, 0.7503, 0.6548], ["Si", 0.9596, 0.4329, 0.9517], ["O", 0.0532, 0.3935, 0.6849], ["O", 0.8621, 0.8817, 0.8931], ["Si", 0.1426, 0.1053, 0.5842], ["O", 0.0576, 0.3629, 0.793], ["Si", 0.7488, 0.9097, 0.7747], ["O", 0.1242, 0.0817, 0.5398], ["O", 0.4408, 0.8323, 0.9805], ["Si", 0.4815, 0.0428, 0.6058], ["O", 0.1094, 0.1807, 0.8989], ["O", 0.4005, 0.3717, 0.9731], ["Si", 0.4968, 0.2996, 0.4919], ["Si", 0.9144, 0.4229, 0.5564], ["Si", 0.8174, 0.8211, 0.9321], ["O", 0.4921, 0.7967, 0.6997], ["Si", 0.7204, 0.2677, 0.5271], ["O", 0.4033, 0.754, 0.5682], ["O", 0.8224, 0.7881, 0.6102], ["O", 0.7043, 0.4431, 0.707], ["O", 0.7676, 0.0496, 0.8555], ["O", 0.6118, 0.9794, 0.4493], ["O", 0.4927, 0.9439, 0.5142], ["O", 0.8016, 0.3498, 0.5534], ["O", 0.6121, 0.0221, 0.6117], ["Si", 0.1543, 0.6076, 0.8614], ["O", 0.6323, 0.2378, 0.6794], ["Si", 0.4012, 0.3475, 0.7104], ["O", 0.9818, 0.6587, 0.4896], ["Si", 0.6366, 0.0658, 0.8683], ["O", 0.4958, 0.6419, 0.7587], ["Al", 0.9519, 0.9655, 0.7243], ["O", 0.6852, 0.5117, 0.9389], ["O", 0.0508, 0.1079, 0.9676], ["Si", 0.1154, 0.6482, 0.504], ["O", 0.8596, 0.0816, 0.7225], ["Si", 0.097, 0.7912, 0.5786], ["Si", 0.726, 0.3069, 0.7053], ["O", 0.2158, 0.8635, 0.58], ["O", 0.2094, 0.342, 0.6367], ["O", 0.3385, 0.6398, 0.7056], ["O", 0.1767, 0.2775, 0.4864], ["O", 0.721, 0.2472, 0.7475], ["O", 0.2432, 0.5687, 0.9578], ["O", 0.7896, 0.9599, 0.5605], ["Si", 0.7783, 0.5589, 0.9094], ["Si", 0.1294, 0.385, 0.5116], ["Si", 0.1842, 0.4208, 0.6765], ["O", 0.9896, 0.8575, 0.5615], ["Si", 0.4708, 0.6703, 0.7119], ["O", 0.9001, 0.407, 0.4449], ["Si", 0.3923, 0.361, 0.9258], ["O", 0.1413, 0.7411, 0.6916], ["Si", 0.9761, 0.1227, 0.6254], ["O", 0.4284, 0.2113, 0.711], ["Al", 0.3421, 0.2577, 0.6269], ["O", 0.4448, 0.5401, 0.8186], ["Al", 0.1781, 0.1194, 0.4965], ["O", 0.439, 0.4612, 0.8979], ["Si", 0.0808, 0.0123, 0.8044], ["O", 0.188, 0.9309, 0.8155], ["O", 0.4949, 0.043, 0.9527], ["O", 0.8935, 0.3505, 0.9815], ["O", 0.5976, 0.6827, 0.9872], ["O", 0.8843, 0.5514, 0.5458], ["O", 0.1515, 0.5117, 0.4961], ["O", 0.121, 0.6807, 0.5499], ["O", 0.8158, 0.7582, 0.5338], ["O", 0.3616, 0.8923, 0.8915], ["O", 0.8463, 0.1131, 0.6178], ["Si", 0.7784, 0.5336, 0.82], ["O", 0.4514, 0.148, 0.6397], ["O", 0.264, 0.3353, 0.9116], ["Si", 0.2801, 0.9998, 0.8933], ["O", 0.6929, 0.8706, 0.9479], ["O", 0.5468, 0.5753, 0.4614], ["Si", 0.4376, 0.0716, 0.5184], ["O", 0.1001, 0.7463, 0.9635], ["O", 0.0621, 0.5614, 0.8303], ["O", 0.4184, 0.3679, 0.6624], ["O", 0.6391, 0.8641, 0.7546], ["O", 0.4609, 0.3486, 0.4501], ["O", 0.4263, 0.8733, 0.4438], ["O", 0.78, 0.2196, 0.4886], ["O", 0.9881, 0.4297, 0.5957], ["Si", 0.1252, 0.0803, 0.9301], ["O", 0.467, 0.7816, 0.8333], ["O", 0.8759, 0.4361, 0.8273], ["O", 0.0093, 0.92, 0.6811], ["O", 0.2, 0.7235, 0.4789], ["O", 0.889, 0.8594, 0.9715], ["O", 0.2668, 0.063, 0.9402], ["O", 0.0459, 0.2318, 0.7349], ["Al", 0.5622, 0.7871, 0.9517], ["O", 0.856, 0.2986, 0.6906], ["O", 0.6798, 0.1718, 0.5561], ["O", 0.6016, 0.2316, 0.9745], ["O", 0.2008, 0.5467, 0.6599], ["O", 0.5756, 0.9432, 0.8707], ["O", 0.324, 0.1002, 0.8664], ["O", 0.0021, 0.3648, 0.5246], ["O", 0.9765, 0.9848, 0.8352], ["O", 0.0465, 0.2129, 0.5927], ["O", 0.28, 0.7343, 0.7858], ["Si", 0.5262, 0.1506, 0.6841], ["O", 0.5674, 0.6389, 0.5344], ["O", 0.0718, 0.3728, 0.8664], ["O", 0.4037, 0.3613, 0.5928], ["O", 0.7431, 0.5702, 0.8646], ["O", 0.6337, 0.4378, 0.6365], ["O", 0.8994, 0.1979, 0.7889], ["O", 0.5563, 0.1501, 0.8444], ["O", 0.0972, 0.6029, 0.9034], ["O", 0.3878, 0.3329, 0.8399], ["Si", 0.2462, 0.6723, 0.6733], ["Al", 0.7334, 0.0695, 0.5871], ["O", 0.6115, 0.3485, 0.5117], ["O", 0.7195, 0.8424, 0.6764], ["O", 0.4723, 0.4112, 0.7428], ["O", 0.8629, 0.8597, 0.7512], ["O", 0.1104, 0.1482, 0.8063], ["O", 0.3677, 0.5382, 0.544], ["Al", 0.4125, 0.6894, 0.8005], ["O", 0.8033, 0.8574, 0.8177], ["O", 0.8886, 0.4746, 0.9144], ["O", 0.2648, 0.527, 0.8579], ["Al", 0.6057, 0.8879, 0.7047], ["O", 0.4444, 0.0962, 0.5642], ["Al", 0.5365, 0.4999, 0.7769], ["O", 0.9169, 0.7248, 0.6761], ["Al", 0.4269, 0.2027, 0.8593], ["Si", 0.8522, 0.8446, 0.5685], ["Si", 0.6211, 0.6436, 0.4914], ["O", 0.0676, 0.0239, 0.6125], ["Al", 0.9093, 0.7581, 0.7882], ["O", 0.0189, 0.5443, 0.971], ["Al", 0.4927, 0.4485, 0.6263], ["O", 0.0685, 0.3544, 0.9411], ["O", 0.0521, 0.7689, 0.7916], ["Si", 0.0123, 0.4339, 0.8295], ["O", 0.3155, 0.0732, 0.4981], ["O", 0.4638, 0.2424, 0.9131], ["Si", 0.9886, 0.2745, 0.6955], ["O", 0.2034, 0.3807, 0.5556], ["O", 0.6193, 0.781, 0.4777], ["O", 0.4811, 0.5791, 0.605], ["O", 0.7405, 0.624, 0.6559], ["O", 0.3861, 0.3268, 0.5189], ["O", 0.1175, 0.0913, 0.4505]]}, "structure_after_r2scan": {"lattice_angstrom": [[11.782, 0.0, 0.0], [0.0, 11.782, 0.0], [0.0, 0.0, 34.613]], "sites_fractional": [["Ga", 0.0036, 0.9948, 0.4232], ["In", 0.2107, 0.2285, 0.4255], ["Ga", 0.9652, 0.4912, 0.4117], ["In", 0.271, 0.759, 0.4292], ["Ga", 0.4976, 0.9802, 0.4086], ["In", 0.7898, 0.2735, 0.4348], ["Ga", 0.503, 0.4693, 0.4242], ["In", 0.7531, 0.85, 0.4332], ["As", 0.114, 0.3762, 0.3804], ["As", 0.3805, 0.1343, 0.3849], ["As", 0.1249, 0.868, 0.384], ["As", 0.3867, 0.6143, 0.3862], ["As", 0.6363, 0.3655, 0.3845], ["As", 0.8892, 0.1318, 0.385], ["As", 0.623, 0.8628, 0.3717], ["As", 0.8718, 0.6551, 0.3871], ["Ga", 0.9976, 0.248, 0.3392], ["In", 0.2504, 0.0006, 0.341], ["Ga", 0.0015, 0.7489, 0.3413], ["In", 0.2529, 0.5031, 0.3399], ["Ga", 0.5071, 0.2553, 0.3414], ["In", 0.7595, 0.0109, 0.339], ["Ga", 0.4908, 0.7349, 0.3387], ["In", 0.7556, 0.5091, 0.3424], ["As", 0.1151, 0.125, 0.2978], ["As", 0.385, 0.375, 0.2978], ["As", 0.1151, 0.625, 0.2978], ["As", 0.385, 0.875, 0.2978], ["As", 0.6151, 0.125, 0.2978], ["As", 0.885, 0.375, 0.2978], ["As", 0.6151, 0.625, 0.2978], ["As", 0.885, 0.875, 0.2978], ["Ga", 0.0, 0.0, 0.2553], ["In", 0.25, 0.25, 0.2553], ["Ga", 0.0, 0.5, 0.2553], ["In", 0.25, 0.75, 0.2553], ["Ga", 0.5, 0.0, 0.2553], ["In", 0.75, 0.25, 0.2553], ["Ga", 0.5, 0.5, 0.2553], ["In", 0.75, 0.75, 0.2553], ["As", 0.1151, 0.375, 0.2127], ["As", 0.385, 0.125, 0.2127], ["As", 0.1151, 0.875, 0.2127], ["As", 0.385, 0.625, 0.2127], ["As", 0.6151, 0.375, 0.2127], ["As", 0.885, 0.125, 0.2127], ["As", 0.6151, 0.875, 0.2127], ["As", 0.885, 0.625, 0.2127], ["Ga", 0.0, 0.25, 0.1702], ["In", 0.25, 0.0, 0.1702], ["Ga", 0.0, 0.75, 0.1702], ["In", 0.25, 0.5, 0.1702], ["Ga", 0.5, 0.25, 0.1702], ["In", 0.75, 0.0, 0.1702], ["Ga", 0.5, 0.75, 0.1702], ["In", 0.75, 0.5, 0.1702], ["As", 0.1151, 0.125, 0.1276], ["As", 0.385, 0.375, 0.1276], ["As", 0.1151, 0.625, 0.1276], ["As", 0.385, 0.875, 0.1276], ["As", 0.6151, 0.125, 0.1276], ["As", 0.885, 0.375, 0.1276], ["As", 0.6151, 0.625, 0.1276], ["As", 0.885, 0.875, 0.1276], ["Ga", 0.0039, 0.9981, 0.083], ["In", 0.2452, 0.2496, 0.0847], ["Ga", 0.9977, 0.4989, 0.0809], ["In", 0.2323, 0.7644, 0.0845], ["Ga", 0.4961, 0.0097, 0.0873], ["In", 0.7486, 0.251, 0.0828], ["Ga", 0.4972, 0.5026, 0.0891], ["In", 0.7596, 0.742, 0.086], ["As", 0.1068, 0.3558, 0.0386], ["As", 0.3872, 0.1297, 0.0416], ["As", 0.132, 0.9039, 0.0362], ["As", 0.3636, 0.6098, 0.0509], ["As", 0.617, 0.399, 0.0448], ["As", 0.8695, 0.1084, 0.0394], ["As", 0.6128, 0.8769, 0.0516], ["As", 0.882, 0.6287, 0.0361], ["Ga", 0.9819, 0.2222, 0.9942], ["In", 0.3508, 0.9831, 0.9857], ["Ga", 0.999, 0.7804, 0.0009], ["In", 0.2665, 0.4677, 0.0029], ["Ga", 0.4961, 0.2796, 0.0067], ["In", 0.749, 0.9565, 0.9986], ["Ga", 0.4884, 0.7396, 0.0211], ["In", 0.704, 0.5418, 0.9945], ["O", 0.2509, 0.3641, 0.7109], ["Si", 0.474, 0.8306, 0.8714], ["Si", 0.1171, 0.3016, 0.9011], ["Si", 0.8482, 0.6376, 0.5137], ["Si", 0.5236, 0.8828, 0.4749], ["O", 0.7394, 0.5974, 0.4876], ["O", 0.6526, 0.4754, 0.797], ["Si", 0.0189, 0.7751, 0.6659], ["Si", 0.7923, 0.1288, 0.7581], ["O", 0.2425, 0.1476, 0.5992], ["O", 0.3889, 0.9237, 0.6134], ["Si", 0.1091, 0.6087, 0.9474], ["Si", 0.3183, 0.8125, 0.6005], ["Si", 0.0169, 0.2199, 0.7799], ["O", 0.5215, 0.7469, 0.9041], ["O", 0.0555, 0.7432, 0.6217], ["Si", 0.646, 0.5077, 0.6702], ["O", 0.5441, 0.0117, 0.695], ["O", 0.1325, 0.9607, 0.8968], ["O", 0.0351, 0.9768, 0.7576], ["O", 0.2902, 0.7309, 0.637], ["O", 0.8969, 0.9196, 0.4508], ["Al", 0.0902, 0.3398, 0.5985], ["O", 0.008, 0.1703, 0.6634], ["O", 0.8217, 0.6222, 0.7948], ["Si", 0.4436, 0.6181, 0.5639], ["Si", 0.1644, 0.7783, 0.8064], ["Si", 0.3299, 0.3966, 0.5526], ["Si", 0.3686, 0.4515, 0.851], ["O", 0.8079, 0.6788, 0.9247], ["O", 0.7254, 0.0279, 0.7803], ["O", 0.4976, 0.1563, 0.4922], ["O", 0.6431, 0.1141, 0.9076], ["Si", 0.5433, 0.1481, 0.9367], ["Si", 0.8444, 0.935, 0.8494], ["O", 0.5222, 0.5558, 0.6852], ["O", 0.1691, 0.7239, 0.8499], ["Si", 0.7817, 0.736, 0.6535], ["Si", 0.947, 0.4229, 0.9507], ["O", 0.0393, 0.3856, 0.6847], ["O", 0.8546, 0.8725, 0.8912], ["Si", 0.1268, 0.0949, 0.5831], ["O", 0.0416, 0.3489, 0.7927], ["Si", 0.7363, 0.8938, 0.7732], ["O", 0.1097, 0.0689, 0.5388], ["O", 0.4349, 0.8277, 0.9796], ["Si", 0.4676, 0.0334, 0.6048], ["O", 0.0991, 0.1683, 0.8967], ["O", 0.3914, 0.3623, 0.9706], ["Si", 0.4815, 0.2933, 0.4917], ["Si", 0.8978, 0.421, 0.5583], ["Si", 0.8099, 0.8138, 0.9307], ["O", 0.4876, 0.7778, 0.6961], ["Si", 0.7053, 0.2672, 0.5276], ["O", 0.3882, 0.7424, 0.5679], ["O", 0.8067, 0.7698, 0.6084], ["O", 0.687, 0.4279, 0.7062], ["O", 0.7577, 0.0384, 0.8532], ["O", 0.6047, 0.9709, 0.4508], ["O", 0.4783, 0.9379, 0.514], ["O", 0.7812, 0.3548, 0.5537], ["O", 0.5983, 0.0141, 0.6106], ["Si", 0.1384, 0.5948, 0.8596], ["O", 0.6185, 0.2223, 0.6785], ["Si", 0.3867, 0.3319, 0.71], ["O", 0.9662, 0.6489, 0.4888], ["Si", 0.6257, 0.0572, 0.8649], ["O", 0.4845, 0.6276, 0.7567], ["Al", 0.9375, 0.9501, 0.7223], ["O", 0.6743, 0.5063, 0.9381], ["O", 0.0408, 0.0954, 0.9652], ["Si", 0.1003, 0.639, 0.5026], ["O", 0.8458, 0.0664, 0.7208], ["Si", 0.0834, 0.7783, 0.5778], ["Si", 0.7113, 0.2919, 0.7046], ["O", 0.2007, 0.8526, 0.5797], ["O", 0.1937, 0.33, 0.6362], ["O", 0.3243, 0.6324, 0.7053], ["O", 0.1576, 0.2703, 0.4873], ["O", 0.7064, 0.2312, 0.7466], ["O", 0.2329, 0.558, 0.9557], ["O", 0.7777, 0.9514, 0.562], ["Si", 0.7677, 0.5519, 0.9084], ["Si", 0.1113, 0.378, 0.512], ["Si", 0.171, 0.4091, 0.6759], ["O", 0.9754, 0.8452, 0.5616], ["Si", 0.4585, 0.6547, 0.7099], ["O", 0.9019, 0.4014, 0.4453], ["Si", 0.3793, 0.3502, 0.9233], ["O", 0.1259, 0.7261, 0.6908], ["Si", 0.9612, 0.1158, 0.6242], ["O", 0.4149, 0.1959, 0.7108], ["Al", 0.3262, 0.2452, 0.6262], ["O", 0.4289, 0.5286, 0.8167], ["Al", 0.1639, 0.113, 0.4962], ["O", 0.424, 0.4507, 0.8952], ["Si", 0.069, 0.9978, 0.8013], ["O", 0.1755, 0.9162, 0.8126], ["O", 0.4824, 0.0359, 0.9508], ["O", 0.8816, 0.3429, 0.9815], ["O", 0.5938, 0.6813, 0.9861], ["O", 0.8755, 0.552, 0.5482], ["O", 0.1355, 0.5027, 0.4953], ["O", 0.1083, 0.67, 0.5486], ["O", 0.8014, 0.754, 0.5314], ["O", 0.352, 0.8796, 0.889], ["O", 0.8306, 0.1081, 0.618], ["Si", 0.7633, 0.5215, 0.8193], ["O", 0.4358, 0.1356, 0.6392], ["O", 0.2492, 0.3255, 0.9109], ["Si", 0.2711, 0.9876, 0.8911], ["O", 0.6861, 0.866, 0.9458], ["O", 0.5302, 0.5672, 0.4629], ["Si", 0.4247, 0.066, 0.5178], ["O", 0.0917, 0.7358, 0.9624], ["O", 0.0435, 0.5484, 0.8295], ["O", 0.4042, 0.3525, 0.6621], ["O", 0.6272, 0.8481, 0.7526], ["O", 0.4458, 0.3427, 0.4498], ["O", 0.4186, 0.8676, 0.4431], ["O", 0.7676, 0.2226, 0.4892], ["O", 0.9701, 0.4202, 0.5979], ["Si", 0.1157, 0.0678, 0.9277], ["O", 0.4577, 0.7677, 0.8312], ["O", 0.8586, 0.4219, 0.8267], ["O", 0.9931, 0.9031, 0.679], ["O", 0.1837, 0.7137, 0.4769], ["O", 0.8818, 0.8527, 0.9701], ["O", 0.2568, 0.0515, 0.9379], ["O", 0.0333, 0.2208, 0.7337], ["Al", 0.5551, 0.7834, 0.95], ["O", 0.8422, 0.2878, 0.6907], ["O", 0.6703, 0.1682, 0.5562], ["O", 0.5927, 0.224, 0.9711], ["O", 0.1919, 0.5342, 0.6589], ["O", 0.5641, 0.9346, 0.8664], ["O", 0.3152, 0.0873, 0.8641], ["O", 0.985, 0.3612, 0.5265], ["O", 0.9649, 0.9704, 0.8321], ["O", 0.0313, 0.2041, 0.591], ["O", 0.2688, 0.7211, 0.7837], ["Si", 0.5114, 0.1359, 0.6832], ["O", 0.5541, 0.6274, 0.5358], ["O", 0.054, 0.3609, 0.8662], ["O", 0.3872, 0.3504, 0.5926], ["O", 0.732, 0.5626, 0.8637], ["O", 0.6192, 0.4236, 0.6349], ["O", 0.8861, 0.1821, 0.7873], ["O", 0.547, 0.1428, 0.841], ["O", 0.0843, 0.5925, 0.902], ["O", 0.3722, 0.321, 0.8376], ["Si", 0.233, 0.6611, 0.6724], ["Al", 0.72, 0.0635, 0.5869], ["O", 0.5934, 0.3442, 0.5126], ["O", 0.7128, 0.834, 0.675], ["O", 0.4569, 0.3953, 0.7427], ["O", 0.8506, 0.8444, 0.7498], ["O", 0.0981, 0.1336, 0.8039], ["O", 0.3527, 0.5278, 0.5439], ["Al", 0.4011, 0.6769, 0.7983], ["O", 0.7907, 0.8431, 0.8163], ["O", 0.8767, 0.4661, 0.9136], ["O", 0.2472, 0.5123, 0.8556], ["Al", 0.5959, 0.8739, 0.7027], ["O", 0.4315, 0.0906, 0.5638], ["Al", 0.5215, 0.486, 0.776], ["O", 0.9031, 0.7062, 0.6741], ["Al", 0.4161, 0.1912, 0.856], ["Si", 0.8378, 0.834, 0.568], ["Si", 0.6066, 0.6343, 0.4927], ["O", 0.0507, 0.0153, 0.6116], ["Al", 0.897, 0.7424, 0.7865], ["O", 0.0098, 0.5326, 0.9697], ["Al", 0.4769, 0.4364, 0.6265], ["O", 0.0518, 0.3374, 0.9403], ["O", 0.0398, 0.7531, 0.789], ["Si", 0.9949, 0.4204, 0.8289], ["O", 0.3027, 0.0708, 0.4978], ["O", 0.4505, 0.2323, 0.9103], ["Si", 0.9754, 0.2657, 0.6947], ["O", 0.1869, 0.3732, 0.5558], ["O", 0.6045, 0.7712, 0.4794], ["O", 0.4644, 0.5673, 0.6056], ["O", 0.7201, 0.6132, 0.6571], ["O", 0.3689, 0.3169, 0.5184], ["O", 0.1122, 0.0864, 0.4491]]}, "definitions": "The barrier for holes is the channel's valence edge less the insulator's, and that for electrons is the insulator's conduction edge less the channel's. By our own rule, the glass's valence edge passes over one filled level for every 20 anions, which in oxides usually puts it 0.2 to 0.7 eV under the highest, and with nitrogen can put it further. Its conduction edge passes over up to as many empty levels that are spread over fewer than ten atoms.", "run_times": ["r²SCAN and HSE06 on the channel's crystal in our DFT code (8 atoms): 279 s on 16 vCPUs (AMD EPYC).", "melt, quench and vibrations of the glass with PET-MAD, 6 runs (116 atoms): 2,184 to 2,346 s each on 4 vCPUs (AMD EPYC).", "r²SCAN relaxation of the glass in our DFT code, 6 runs (116 atoms): 107 to 225 s each on 16 vCPUs (AMD EPYC, Intel Xeon).", "levels of the glass in our DFT code, once with HSE06 and twice with dielectric-dependent PBE0, 6 runs (116 atoms): 189 to 423 s each on 16 vCPUs (AMD EPYC).", "melt and quench of the insulator on the channel with PET-MAD, 10 runs (274 atoms): 495 to 1,045 s each on 16 vCPUs (AMD EPYC, Intel Xeon).", "r²SCAN relaxation of the stack in our DFT code, 10 runs (274 atoms): 295 to 503 s each on 16 vCPUs (AMD EPYC, Intel Xeon)."]}